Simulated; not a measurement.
{"formula": "Cs2ThBr8", "space_group": "C2/m", "property": "effective masses", "method": {"name": "r²SCAN+rVV10 without spin–orbit coupling or phonons, as the bare bands' conductivity masses, averaged over each edge's carriers at 300 K", "program": "The DFT code and BoltzTraP2 26.3.1"}, "notes": ["A carrier's mass is the harmonic mean over directions.", "The distance to the next band is the least at one k-point, among the states within 0.1 eV of the edge.", "Values are capped at 50 mₑ. A heavier mass is only rough, and the interpolation's noise can make it far too light.", "In reality an actinide's 5f bands are much changed by spin–orbit coupling and by correlation, which are left out, so the figures for any edge that is made of them are only a rough guide.", "Coordinates of k are in the reciprocal axes of the conventional cell.", "The remaining notes are on the crystal's structure and ground state.", "The gap of a halide in r²SCAN+rVV10 is typically 25 to 35% too narrow, by our tests."], "caution": "Some of these results are doubtful; see the notes after them.", "structure": {"cell": {"a": 11.629, "b": 11.001, "c": 8.742, "beta": 120.1}, "sites": [["Cs", "4i", 0.2149, 0, 0.614], ["Th", "2a", 0, 0, 0], ["Br", "4i", 0.279, 0, 0.2548], ["Br", "4i", 0.4348, 0, 0.0715], ["Br", "8j", 0.0285, 0.1748, 0.7815]], "relaxed_in": "r²SCAN+rVV10", "starting_structure": "a calculated one from the Alexandria database"}, "values": {"electron_mass_mₑ": 11, "electron_masses_by_direction_mₑ": {"at 3° from a": 4.0, "at 3° from the normal to the ab plane": 39, "along b": "over 50"}, "electron_mass_within_layers_mₑ": 7.3, "electron_density_of_states_mass_mₑ": 13, "effective_density_of_conduction_states_at_300_K_per_cm3": 1.2e+21, "conduction_bottom_at": "zone-boundary point k = (0.5, 0.5, −0.5)", "distance_to_the_next_conduction_band_eV": 1.49, "hole_mass_mₑ": 2.5, "hole_masses_by_direction_mₑ": {"along b": 0.92, "at 3° from [10−1]": 12, "at 22° from [101]": 28}, "hole_mass_within_layers_mₑ": 17, "hole_density_of_states_mass_mₑ": 4.7, "effective_density_of_valence_states_at_300_K_per_cm3": 2.6e+20, "valence_top_at": "zone-boundary point k = (0, 1, 0)", "distance_to_the_next_valence_band_eV": 0.45}, "ground_state": {"method": "r²SCAN+rVV10", "program": "dft", "energy_above_hull_meV_per_atom": 89, "magnetic_order": "none"}, "notes_on_the_results": {"notes": ["Electrons, whose edge lies at the zone-boundary point k = (0.5, 0.5, −0.5): 4.00 mₑ at 3° from a, 39.1 at 3° from the normal to the ab plane and 760 along b, with a harmonic mean of 10.8. Within the layers the mass runs from 4.00 mₑ at 3° from a to 39.1 at 3° from the normal to the ab plane, with a harmonic mean of 7.26. Their density-of-states mass, with all bands and valleys, is 13.1 mₑ. At the edge's own wavevector, the next band lies 1.59 eV higher. Among the states within 0.1 eV of the edge, that vertical distance falls to about 1.49 eV."], "on_the_method": {"known_error": "We have no test on bands as narrow as its electrons', whose masses depend strongly on the functional, and whose real carriers often hop as small polarons."}}, "run_times": {"this_property": ["r²SCAN+rVV10 single point with band energies, 5 runs (11 atoms, 24 k-points): from 8 s (bands at 33 k-points) to 38 s (bands at 320 k-points) on 16 vCPUs (Intel Xeon), summing to 2.2 min.", "r²SCAN+rVV10 single point with band energies (11 atoms, 24 k-points, bands at 1 k-point): 11 s on 4 vCPUs (Intel Xeon).", "BoltzTraP2, band interpolation and Boltzmann transport (11 atoms, 2 bands, 471 irreducible k-points): 3 s on 4 vCPUs (Intel Xeon).", "Together these used 36 vCPU-minutes."]}}